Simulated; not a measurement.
{"material": "amorphous Ta₀.₈Nb₀.₂O₁.₅₂N₀.₆₅ on monolayer MoS₂", "family": "amorphous insulators on monolayer channels", "design": {"channel": "MoS2", "host": "Ta", "guest": "Nb", "share": 0.2, "nitrogen": 0.3}, "what": "one cell of amorphous Ta₀.₈Nb₀.₂O₁.₅₂N₀.₆₅", "formula": "Nb6Ta24N20O45", "method": "Quenched from the melt with the learned potential PET-MAD, which also gave the vibrations, and relaxed with its cell in r²SCAN (our DFT code). The gap with vibrations is from one snapshot, so its difference from the gap at rest is noisy. A gap is at Γ. It passes over one filled level for every 20 anions, and up to as many empty ones that are spread over fewer than ten atoms. The optical permittivity is from r²SCAN in VASP.", "check_against_measurements": {"summary": "This method failed its check, against 20 barriers for holes by photoemission on MoS₂ and WS₂ of one or more layers. A change of insulator was 1.31 eV off (root mean square), where 0.5 was allowed and predicting no change gives 1.28. The values were 1.0 eV off, and the worst, one each of TiO₂ and ZnO, 2.5 eV. Three changes of channel on silica were 0.95 eV off, against 0.57. Six conduction edges by internal photoemission were from 0.4 eV too low to 1.4 eV too high. These figures are from before hydrogen was tethered to the anions in the melt. The channel's gap, which the barrier for electrons subtracts, is unchecked, as are the density, the permittivity and the bonds.", "properties": {}}, "caveats": ["By our own rule, a cell is partly crystallised if its cations' strongest Bragg peak is over half a perfect crystal's. Glassy ones have 0.15 to 0.4 of it, and some lie between.", "The hybrid's gaps of these glasses can miss those of real films by about 2 eV either way. Silica's is 9.9 eV against a measured 8.9 (Afanas'ev and Stesmans, 2000)."], "quench_ps": 14.1, "partly_crystallised": false, "density_g_cm3": 7.172, "optical_permittivity_zz": 5.306, "gap_ev": {"r2scan": 2.59, "hse06": 3.351, "dielectric_dependent_pbe0": 3.638, "dielectric_dependent_pbe0_with_vibrations": 3.473}, "cations": {"Nb": {"anions_around": 5.333, "median_bond_angstrom": 1.987}, "Ta": {"anions_around": 5.375, "median_bond_angstrom": 1.967}}, "largest_force_left_ev_angstrom": 0.052, "structure_from_learned_potential": {"lattice_angstrom": [[11.142, 0.0, 0.0], [0.0, 11.142, 0.0], [0.0, 0.0, 11.142]], "sites_fractional": [["Ta", 0.3287, 0.8651, 0.9596], ["O", 0.6336, 0.7033, 0.4421], ["Ta", 0.8924, 0.3432, 0.3144], ["Nb", 0.2291, 0.6773, 0.3366], ["O", 0.7885, 0.8038, 0.602], ["Ta", 0.14, 0.2675, 0.3473], ["Ta", 0.0426, 0.7094, 0.9604], ["O", 0.9115, 0.2521, 0.7233], ["O", 0.6747, 0.1364, 0.8147], ["O", 0.9199, 0.1873, 0.9922], ["O", 0.692, 0.3913, 0.7689], ["N", 0.3489, 0.9391, 0.1135], ["O", 0.8218, 0.0361, 0.6245], ["Ta", 0.812, 0.5058, 0.7966], ["O", 0.5256, 0.7589, 0.6526], ["Ta", 0.2529, 0.358, 0.6322], ["O", 0.6913, 0.2636, 0.5554], ["Nb", 0.4247, 0.1584, 0.4787], ["O", 0.431, 0.3158, 0.6023], ["N", 0.5285, 0.4988, 0.3312], ["O", 0.4815, 0.2775, 0.8277], ["O", 0.0028, 0.8783, 0.925], ["N", 0.1526, 0.1018, 0.2973], ["Ta", 0.5084, 0.4187, 0.7284], ["Ta", 0.3006, 0.113, 0.1506], ["O", 0.283, 0.505, 0.9922], ["O", 0.1221, 0.4698, 0.6105], ["Ta", 0.3436, 0.5999, 0.8632], ["N", 0.2725, 0.5318, 0.2447], ["N", 0.0545, 0.383, 0.2472], ["O", 0.9551, 0.9271, 0.4117], ["Ta", 0.5612, 0.1883, 0.9432], ["N", 0.2652, 0.3502, 0.4409], ["N", 0.0343, 0.7599, 0.5937], ["Ta", 0.3622, 0.7874, 0.5912], ["O", 0.4397, 0.872, 0.4547], ["N", 0.3313, 0.4722, 0.7375], ["N", 0.2146, 0.7388, 0.9599], ["O", 0.1173, 0.334, 0.9845], ["Ta", 0.0175, 0.6029, 0.6536], ["O", 0.7665, 0.668, 0.2569], ["O", 0.0562, 0.0057, 0.6394], ["Nb", 0.629, 0.4032, 0.4605], ["O", 0.2837, 0.9878, 0.8481], ["O", 0.0453, 0.6673, 0.3112], ["Nb", 0.7649, 0.178, 0.6791], ["O", 0.4552, 0.7554, 0.9295], ["O", 0.5307, 0.0788, 0.5559], ["Ta", 0.6215, 0.6363, 0.9549], ["O", 0.2717, 0.1516, 0.5756], ["N", 0.9957, 0.6152, 0.8269], ["N", 0.2336, 0.8545, 0.317], ["Ta", 0.821, 0.3308, 0.0477], ["N", 0.2786, 0.2989, 0.2005], ["O", 0.0351, 0.921, 0.1544], ["O", 0.4202, 0.719, 0.2762], ["O", 0.4167, 0.1748, 0.0423], ["Ta", 0.4163, 0.9053, 0.2907], ["N", 0.8569, 0.5516, 0.6332], ["Ta", 0.6674, 0.6817, 0.6063], ["N", 0.6621, 0.2934, 0.0252], ["N", 0.1742, 0.2496, 0.7476], ["O", 0.9874, 0.2551, 0.4293], ["N", 0.779, 0.4389, 0.3985], ["Ta", 0.6819, 0.92, 0.0833], ["O", 0.5083, 0.2822, 0.3843], ["N", 0.5078, 0.54, 0.8641], ["Nb", 0.3702, 0.4057, 0.3111], ["O", 0.9079, 0.3898, 0.9004], ["N", 0.5929, 0.5106, 0.5931], ["Ta", 0.1776, 0.4349, 0.109], ["O", 0.6952, 0.7954, 0.9793], ["Ta", 0.5802, 0.6524, 0.2854], ["Ta", 0.9168, 0.6229, 0.2046], ["O", 0.911, 0.73, 0.0789], ["O", 0.5745, 0.6214, 0.1131], ["Ta", 0.0908, 0.9463, 0.3075], ["N", 0.3931, 0.0774, 0.3121], ["O", 0.0624, 0.571, 0.0821], ["O", 0.2789, 0.928, 0.6265], ["O", 0.3052, 0.7125, 0.7378], ["O", 0.1525, 0.0915, 0.0605], ["O", 0.8271, 0.2379, 0.2029], ["Ta", 0.9979, 0.0229, 0.015], ["O", 0.5893, 0.8779, 0.2228], ["O", 0.8573, 0.4602, 0.165], ["O", 0.7086, 0.6495, 0.7883], ["Ta", 0.1953, 0.0595, 0.7104], ["Ta", 0.9329, 0.8937, 0.5755], ["Nb", 0.0341, 0.2574, 0.8501], ["O", 0.583, 0.0185, 0.9994], ["O", 0.8311, 0.993, 0.0813], ["O", 0.0583, 0.0859, 0.8528], ["N", 0.2825, 0.6676, 0.4902], ["O", 0.7494, 0.5262, 0.9724]]}, "structure_after_r2scan": {"lattice_angstrom": [[10.856, -0.147, 0.027], [-0.147, 11.248, -0.114], [0.027, -0.114, 11.191]], "sites_fractional": [["Ta", 0.3293, 0.8714, 0.9616], ["O", 0.6138, 0.7075, 0.4418], ["Ta", 0.8876, 0.3388, 0.3165], ["Nb", 0.2332, 0.6745, 0.3338], ["O", 0.7851, 0.7957, 0.5921], ["Ta", 0.1373, 0.257, 0.3415], ["Ta", 0.0431, 0.7111, 0.9705], ["O", 0.8842, 0.2225, 0.7311], ["O", 0.6496, 0.1247, 0.8004], ["O", 0.9147, 0.1728, 0.9925], ["O", 0.687, 0.4048, 0.7755], ["N", 0.3576, 0.9405, 0.1197], ["O", 0.8051, 0.0269, 0.5944], ["Ta", 0.8204, 0.5171, 0.8003], ["O", 0.5078, 0.7692, 0.6619], ["Ta", 0.2528, 0.3524, 0.632], ["O", 0.7087, 0.2781, 0.5443], ["Nb", 0.4321, 0.1639, 0.4814], ["O", 0.4363, 0.324, 0.6052], ["N", 0.5343, 0.4975, 0.3239], ["O", 0.4736, 0.288, 0.8336], ["O", 0.9971, 0.8713, 0.919], ["N", 0.1454, 0.0928, 0.2888], ["Ta", 0.5117, 0.4248, 0.7379], ["Ta", 0.3084, 0.1077, 0.1528], ["O", 0.2864, 0.5063, 0.9971], ["O", 0.1337, 0.4672, 0.6005], ["Ta", 0.3362, 0.6005, 0.8635], ["N", 0.2724, 0.524, 0.2494], ["N", 0.0508, 0.3707, 0.2421], ["O", 0.9523, 0.9084, 0.399], ["Ta", 0.5613, 0.1922, 0.9372], ["N", 0.2669, 0.3336, 0.4409], ["N", 0.0333, 0.7571, 0.5939], ["Ta", 0.3441, 0.7853, 0.5948], ["O", 0.4377, 0.8781, 0.466], ["N", 0.3242, 0.4671, 0.7478], ["N", 0.2202, 0.7364, 0.9671], ["O", 0.1096, 0.3286, 0.9828], ["Ta", 0.0427, 0.6035, 0.6619], ["O", 0.7634, 0.6652, 0.2621], ["O", 0.0449, 0.0074, 0.6357], ["Nb", 0.6384, 0.414, 0.4608], ["O", 0.282, 0.9884, 0.8478], ["O", 0.0461, 0.6643, 0.3103], ["Nb", 0.7364, 0.1577, 0.6554], ["O", 0.4585, 0.7761, 0.9163], ["O", 0.5541, 0.1017, 0.5605], ["Ta", 0.6275, 0.6635, 0.9484], ["O", 0.2843, 0.146, 0.5872], ["N", 0.0046, 0.6143, 0.8353], ["N", 0.2351, 0.8548, 0.3269], ["Ta", 0.8252, 0.3147, 0.0517], ["N", 0.2797, 0.2954, 0.1981], ["O", 0.0699, 0.8983, 0.1316], ["O", 0.4163, 0.723, 0.2749], ["O", 0.4173, 0.1712, 0.038], ["Ta", 0.4204, 0.9067, 0.3039], ["N", 0.8874, 0.531, 0.6434], ["Ta", 0.6463, 0.6913, 0.6071], ["N", 0.6619, 0.3051, 0.0152], ["N", 0.1563, 0.2472, 0.7387], ["O", 0.9836, 0.2514, 0.4278], ["N", 0.7912, 0.4562, 0.3958], ["Ta", 0.6949, 0.9318, 0.1013], ["O", 0.5147, 0.2875, 0.3895], ["N", 0.5076, 0.5595, 0.8594], ["Nb", 0.3711, 0.4025, 0.311], ["O", 0.8981, 0.3837, 0.9023], ["N", 0.5931, 0.5191, 0.5929], ["Ta", 0.1757, 0.4273, 0.1044], ["O", 0.6981, 0.8244, 0.9762], ["Ta", 0.5802, 0.6529, 0.2807], ["Ta", 0.9149, 0.6133, 0.2059], ["O", 0.9106, 0.728, 0.0911], ["O", 0.5736, 0.6452, 0.1047], ["Ta", 0.0898, 0.9327, 0.2934], ["N", 0.3978, 0.0803, 0.3195], ["O", 0.0619, 0.5658, 0.0855], ["O", 0.2605, 0.9228, 0.6281], ["O", 0.2794, 0.7012, 0.7328], ["O", 0.161, 0.0903, 0.0562], ["O", 0.8103, 0.232, 0.2096], ["Ta", 0.007, 0.0139, 0.0132], ["O", 0.5957, 0.8843, 0.2353], ["O", 0.8512, 0.4516, 0.1615], ["O", 0.7156, 0.6584, 0.7744], ["Ta", 0.1887, 0.0579, 0.7135], ["Ta", 0.9326, 0.8861, 0.5646], ["Nb", 0.0147, 0.2493, 0.8432], ["O", 0.616, 0.0492, 0.0299], ["O", 0.8574, 0.9878, 0.1151], ["O", 0.0576, 0.0809, 0.8518], ["N", 0.2813, 0.6599, 0.4874], ["O", 0.7622, 0.5684, 0.9686]]}, "run_times": ["r²SCAN and HSE06 on the channel in our DFT code, 2 runs (3 to 12 atoms): 8 to 30 s each on 16 vCPUs (AMD EPYC, Intel Xeon).", "melt, quench and vibrations of the glass with PET-MAD, 6 runs (95 atoms): 1,629 to 1,989 s each on 4 vCPUs (AMD EPYC).", "r²SCAN relaxation of the glass in our DFT code, 6 runs (95 atoms): 158 to 408 s each on 16 vCPUs (AMD EPYC, Intel Xeon).", "levels of the glass in our DFT code, once with HSE06 and twice with dielectric-dependent PBE0, 6 runs (95 atoms): 181 to 330 s each on 16 vCPUs (AMD EPYC, Intel Xeon).", "melt and quench of the film with PET-MAD, 16 runs (123 atoms): 749 to 2,502 s each on 4 vCPUs (AMD EPYC, Intel Xeon).", "relaxation of the sheet on the film with PET-MAD and D3, 16 runs (159 atoms): 162 to 1,075 s each on 4 vCPUs (AMD EPYC, Intel Xeon).", "r²SCAN+rVV10 relaxation of the stack in our DFT code, 16 runs (159 atoms): 79 to 148 s each on 16 vCPUs (AMD EPYC, Intel Xeon)."]}